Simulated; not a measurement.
{"formula": "Sm2Mn3Sb4S12", "space_group": "P-1", "property": "relaxed structure and ground state", "method": {"name": "LAK", "program": "VASP 6.6.1", "in_general": "The crystal is relaxed with density functional theory in VASP, a plane-wave PAW code, using LAK, a meta-GGA functional, with spin. DFT starts from a learned potential's guess (PET-MAD or PET-OMat) where that lies near the starting structure, and from the starting structure too where the guess goes far. A few collinear magnetic orders are tried wherever a moment survives, and the relaxation keeps the starting symmetry unless such an order lowers it. All this is at 0 K, for perfectly ordered crystals, without zero-point energy, spin–orbit coupling, a Hubbard U or long-range dispersion forces. VASP gives the energies, forces and stresses, and our own optimiser moves the atoms and the cell, with the stress corrected for the finite cutoff.", "caveats": ["Sm's empty 4f level may really lie below the conduction band, and narrow the gap.", "Holding 4f in the core can leave false steps in formation energy against La and Lu, which keep it in the valence. We haven't measured them in LAK. A frozen 4f shell overstates the lanthanides' contraction. In our r²SCAN tests against measured cells, insulators' volumes were typically 2% too large with Pr or Nd and 1 to 2% too small with Dy to Tm, against 0.5% too large with Y, La or Lu.", "Our PAW files hold the 4f electrons of Sm in the core, as those of a trivalent ion, so its 4f moments and levels are left out unless a method treats that shell by name."]}, "notes": ["Sm is calculated as trivalent, with its 4f electrons held in the core, so their moment and levels are left out.", "Holding 4f in the core can leave false steps in formation energy against La and Lu, which keep it in the valence. We haven't measured them in LAK. A frozen 4f shell overstates the lanthanides' contraction. In our r²SCAN tests against measured cells, insulators' volumes were typically 2% too large with Pr or Nd and 1 to 2% too small with Dy to Tm, against 0.5% too large with Y, La or Lu. Sm's empty 4f level may really lie below the conduction band, and narrow the gap."], "values": {"volume_Å3_per_atom": 23.75, "density_g_per_cm3": 4.45, "formation_energy_eV_per_atom": -1.027, "band_gap_eV": 1.72, "least_direct_gap_eV": 1.88, "magnetic_order_without_4f_moments": "antiferromagnetic", "net_spin_moment_without_4f_moments_μB_per_formula_unit": 0.0, "largest_atomic_spin_moment_without_4f_moments_μB": 4.33}, "structure": {"cell": {"a": 4.025, "b": 10.413, "c": 12.271, "alpha": 93.76, "beta": 97.31, "gamma": 100.95}, "sites": [["Sm", "2i", 0.1389, 0.3473, 0.8616], ["Mn", "1a", 0, 0, 0], ["Mn", "2i", 0.25, 0.0014, 0.3808], ["Sb", "2i", 0.2006, 0.7342, 0.8228], ["Sb", "2i", 0.4133, 0.6661, 0.4447], ["S", "2i", 0.1233, 0.4701, 0.6531], ["S", "2i", 0.145, 0.0872, 0.1947], ["S", "2i", 0.1758, 0.8663, 0.5401], ["S", "2i", 0.2537, 0.4459, 0.1016], ["S", "2i", 0.383, 0.816, 0.023], ["S", "2i", 0.4686, 0.7976, 0.2833]], "relaxed_in": "LAK", "starting_structure": "a measured one from the Crystallography Open Database", "before_relaxation": {"space_group": "C2/m", "cell": {"a": 19.878, "b": 3.903, "c": 14.875, "beta": 126.63}, "sites": [["Sm", "4i", 0.24, 0, 0.1333], ["Mn", "2a", 0, 0, 0], ["Mn", "4i", 0.1987, 0, 0.3779], ["Sb", "4i", 0.1056, 0, 0.551], ["Sb", "4i", 0.4627, 0, 0.1893], ["S", "4i", 0.0561, 0, 0.1966], ["S", "4i", 0.1702, 0, 0.8946], ["S", "4i", 0.2549, 0, 0.7081], ["S", "4i", 0.348, 0, 0.5503], ["S", "4i", 0.3959, 0, 0.9754], ["S", "4i", 0.4107, 0, 0.346]]}}, "measured": ["The calculation began from the structure of COD 4316011 (Zhao et al., Inorganic Chemistry, 2010, doi:10.1021/ic9025206)."], "notes_on_the_results": {"notes": ["Relaxed Sm₂Mn₃Sb₄S₁₂: space group P-1, 21 atoms in the primitive cell, 23.75 Å³ per atom, 4.45 g/cm³", "The crystal began in space group C2/m with 21 atoms in the primitive cell, and lost some of that symmetry.", "Neighbours: Sm has 8 S at 2.90 to 3.08 Å. Mn1 has 6 S (2 at 2.46, 2 at 2.69 and 2 at 2.89 Å) [MnS₆ octahedron, uneven bonds, angles 83 to 97°]. Mn2 has 5 S at 2.50 to 2.71 Å [MnS₅ square pyramid]. Sb1 has 6 S at 2.52 to 3.28 Å [1 more S at 3.81 Å]. Sb2 has 4 S at 2.46 to 2.88 Å [SbS₄, all to one side, with angles of 83 to 159°; 1 more S at 3.39 Å]. S1 has 3 Sb (1 at 2.46, 1 at 2.88 and 1 at 3.28 Å) and 1 Sm at 2.93 Å. S2 has 2 Mn at 2.46 and 2.52 Å and 2 Sb at 2.53 and 2.96 Å. S3 has 3 Mn (2 at 2.50 and 1 at 2.63 Å) and 1 Sb at 2.71 Å. S4 has 2 Sb at 2.66 and 3.24 Å and 3 Sm (1 at 2.90, 1 at 2.95 and 1 at 3.00 Å). S5 has 1 Sb at 2.52 Å, 2 Mn at 2.69 and 2.89 Å and 2 Sm at 3.00 and 3.08 Å. S6 has 1 Sb at 2.49 Å, 1 Mn at 2.71 Å and 2 Sm at 2.93 and 3.03 Å. The shortest Mn–Mn distance is 3.34 Å, Mn–Sb 3.68 Å and Sb–Sb 3.95 Å.", "Formation energy: −1.027 eV per atom, from rhombohedral Sm (space group R-3m, with weak antiferromagnetic 5d moments in LAK), antiferromagnetic δ-Mn (space group Im-3m, not its usual form), rhombohedral Sb (space group R-3m) and orthorhombic S₈ (space group Fddd).", "Magnetism: antiferromagnetic, with no net moment. Spins are opposed in all of the Mn2–Mn2 pairs at 3.34 Å and in none at 3.75 Å. The spins form alternating (102) layers, 3.1 Å apart. The moments within atomic spheres, whose radii are about 0.4 of each atom's shortest bond and so grow with it, are Mn1 ±4.33, Mn2 ±4.32 μB. Sm's 4f moment is left out, since its 4f electrons are held in the core.", "This is the lowest state found from 11 collinear starts. On the structure to which parallel spins first relaxed, rougher runs with fewer k-points give the states these energies in meV per Mn, by the share of pairs that are opposed: this order (half of Mn2–Mn2 at 3.53 Å, all of Mn1–Mn2 at 4.66 Å and half of Mn1–Mn1 at 10.45 Å), −25; all of Mn2–Mn2 at 3.53 Å, all of Mn1–Mn2 at 4.66 Å and none of Mn1–Mn1 at 10.45 Å, −20; all of Mn2–Mn2 at 3.53 Å, all of Mn1–Mn2 at 4.66 Å and all of Mn1–Mn1 at 10.45 Å, −19.9; parallel, 0. With each relaxed and with the full k-points, this state lies 36 meV per Mn below parallel spins. The list leaves out further states, from −16.5 up.", "Parallel spins gain 26 meV per Mn by a distortion that changes the crystal's symmetry, to which an opposed order led, and the comparison allows for that.", "Band gap (LAK): 1.72 eV, indirect. The least direct gap is 1.88 eV. That is in the zone of the magnetic cell, which is twice as large as the crystal's primitive cell and folds its bands."]}, "run_times": {"this_calculation": ["The learned potential PET-OMat, first guess at the structure, which DFT may not use (21 atoms): 16 s on 4 vCPUs (AMD EPYC).", "VASP, LAK single point, 4 runs (21 atoms, 12 k-points, spin-polarised, light settings): 15 to 16 min each on 4 vCPUs (Intel Xeon), summing to 62 min.", "VASP, LAK single point, 16 runs (spin-polarised): from 7.2 min (21 atoms, 20 k-points, light settings) to 35 min (42 atoms, 12 k-points, light settings) on 16 vCPUs, summing to 5.9 h.", "VASP, LAK single point, 2 runs (42 atoms, 24 k-points, spin-polarised): 32 to 35 min each on 32 vCPUs (AMD EPYC).", "The learned potential PET-OMat, finite-difference Hessian to precondition DFT's relaxation, 3 runs: from 10 s (21 atoms) to 17 s (42 atoms) on 4 vCPUs, summing to 39 s.", "VASP, LAK relaxation (21 atoms, 12 k-points, spin-polarised, 5 steps): 29 min on 16 vCPUs (AMD EPYC).", "VASP, LAK relaxation, 2 runs (42 atoms, 6 k-points, spin-polarised): 75 min (4 steps) and 2.2 h (15 steps) on 32 vCPUs (AMD EPYC).", "VASP, LAK single point with band energies (42 atoms, 24 k-points, bands at 191 k-points, spin-polarised): 5.8 h on 32 vCPUs (AMD EPYC).", "Together these used 436 vCPU-hours."]}}